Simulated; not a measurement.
{"formula": "Li4Mn3Fe3Sb2O16", "space_group": "P1", "property": "relaxed structure and formation energy", "method": {"name": "r²SCAN+U (U = 1.7 eV on Mn and 2.5 eV on Fe)", "program": "dft", "known_error": "On oxides and halides with a U in our tests, it missed measured formation enthalpies by 0.03 eV per atom and volumes by 1% on average. Its competing phases and elements may have used any of our builds. Put on one zero, their energies agreed within 0.13 meV per atom in nine of ten, but about one magnetic run in fifty ended in another state."}, "notes": ["A learned potential took the relaxation's first steps, and DFT finished it. No distortion of lower symmetry was looked for, except any that an order of spins or orbitals brings, so the crystal may be unstable against one.", "The values with spin–orbit coupling rest on a further run, with no atom moved and the spins started along c. All the others leave it out.", "The hull is built from a list of measured and predicted phases of these elements, in the same method. Most of those were relaxed by a learned potential and then loosely by DFT, which in a few left the potential's cell as it was.", "The energies of the metals with a U, and of O₂, F₂ and Cl₂, each have a shift that is fitted to measured formation enthalpies.", "A label such as Li1 counts that element's sites, in the structure's order.", "In our tests on oxides, the gap in r²SCAN with a U missed measured ones by 0.5 eV on average, and was about as often too wide as too narrow.", "r²SCAN+U can choose the wrong magnetic order, or give one to a crystal that really has none."], "caution": "Some of these results are doubtful; see the notes after them.", "values": {"formation_energy_eV_per_atom": -1.952, "energy_above_hull_meV_per_atom": 7, "band_gap_eV": 1.19, "gap_is_direct": false, "least_direct_gap_eV": 1.25, "density_g_per_cm3": 4.86, "volume_Å3_per_atom": 10.49, "magnetic_order": "ferrimagnetic", "kind_of_order_is_decided_in_this_method": true, "net_moment_μB_per_formula_unit": 3.0, "formation_energy_with_spin_orbit_eV_per_atom": -1.949, "band_gap_with_spin_orbit_eV": 1.19, "dimensions_of_bonding": 3, "is_polar": true, "nearest_neighbours_Å": {"Li–O": 1.81, "Mn–O": 1.88, "Fe–O": 1.97, "Sb–O": 1.97}, "neighbours": {"Li1 and Li2": "4 O at 1.81 to 2.02 Å [LiO₄ tetrahedron, uneven bonds, angles 95 to 123°]", "Li3 and Li4": "4 O at 1.94 to 2.02 Å [LiO₄ tetrahedron, angles 104 to 114°]", "Mn1 and Mn3": "6 O at 1.88 to 2.23 Å [MnO₆ octahedron, uneven bonds, angles 78 to 102°]", "Mn2": "6 O (4 at 1.90 to 1.97 and 2 at 2.22 Å) [MnO₆ octahedron, uneven bonds, angles 79 to 99°]", "Fe1, Fe2 and Fe3": "6 O at 1.97 to 2.09 Å [FeO₆ octahedron, angles 79 to 101°]", "Sb1 and Sb2": "6 O at 1.97 to 2.07 Å [SbO₆ octahedron, angles 80 to 96°]", "O1 and O6": "1 Li at 1.82 to 2.02 Å, 2 Mn at 1.90 to 1.91 Å and 1 Fe at 1.99 to 2.00 Å", "O2 and O12": "1 Li at 1.81 to 1.98 Å, 1 Mn at 1.88 Å and 2 Fe at 1.97 to 2.00 Å", "O3": "1 Li at 1.97 Å, 2 Mn at 1.97 and 2.20 Å and 1 Sb at 2.02 Å", "O4, O5, O8, O9, O10, O11, O14 and O15": "1 Sb at 1.97 to 2.07 Å, 1 Li at 1.94 to 2.02 Å, 1 Fe at 2.02 to 2.09 Å and 1 Mn at 2.00 to 2.23 Å", "O7": "2 Mn at 1.97 and 2.21 Å, 1 Sb at 1.98 Å and 1 Li at 1.98 Å", "O13 and O16": "1 Sb at 2.01 to 2.03 Å, 1 Li at 1.97 to 2.02 Å and 2 Fe at 2.06 to 2.08 Å"}, "shortest_distances_of_other_pairs_Å": {"Li–Mn": 2.77, "Li–Fe": 2.77, "Mn–Fe": 2.88, "Mn–Mn": 2.92, "Fe–Fe": 2.92, "Fe–Sb": 3.1, "Mn–Sb": 3.12, "Li–Sb": 3.4, "Li–Li": 3.48}, "lowest_mixture_of_other_formulas": [{"formula": "Li2Mn3SbO8", "space_group": "P31c", "share_of_atoms": 0.5, "formation_energy_eV_per_atom": -2.049, "structure_is_from": "the Materials Project"}, {"formula": "LiFe5O8", "space_group": "P4_332", "share_of_atoms": 0.286, "formation_energy_eV_per_atom": -1.789, "structure_is_from": "the Materials Project"}, {"formula": "LiSbO3", "space_group": "Pnna", "share_of_atoms": 0.153, "formation_energy_eV_per_atom": -1.942, "structure_is_from": "the Materials Project"}, {"formula": "Li4FeSbO6", "space_group": "C2", "share_of_atoms": 0.061, "formation_energy_eV_per_atom": -2.055, "structure_is_from": "OQMD"}], "energy_above_that_mixture_meV_per_atom": 7}, "structure": {"cell": {"a": 5.876, "b": 5.925, "c": 9.668, "alpha": 89.94, "beta": 89.5, "gamma": 60.77}, "sites": [["Li", "1a", 0, 0, 0], ["Li", "1a", 0.0001, 0.9845, 0.5003], ["Li", "1a", 0.3331, 0.318, 0.4176], ["Li", "1a", 0.6681, 0.6652, 0.918], ["Mn", "1a", 0.164, 0.168, 0.7251], ["Mn", "1a", 0.1767, 0.6539, 0.7252], ["Mn", "1a", 0.341, 0.8183, 0.224], ["Fe", "1a", 0.6606, 0.1569, 0.7275], ["Fe", "1a", 0.8275, 0.8253, 0.2266], ["Fe", "1a", 0.8318, 0.3309, 0.2266], ["Sb", "1a", 0.3336, 0.3353, 0.9989], ["Sb", "1a", 0.6678, 0.6497, 0.4986], ["O", "1a", 0.0128, 0.9844, 0.8119], ["O", "1a", 0.0146, 0.9861, 0.3137], ["O", "1a", 0.0381, 0.5051, 0.8629], ["O", "1a", 0.1549, 0.1803, 0.102], ["O", "1a", 0.1703, 0.6668, 0.1073], ["O", "1a", 0.3216, 0.3339, 0.6267], ["O", "1a", 0.3334, 0.8071, 0.6023], ["O", "1a", 0.4647, 0.0367, 0.8564], ["O", "1a", 0.5133, 0.9461, 0.3575], ["O", "1a", 0.5151, 0.4527, 0.8653], ["O", "1a", 0.537, 0.482, 0.3658], ["O", "1a", 0.6567, 0.6633, 0.1226], ["O", "1a", 0.6629, 0.1575, 0.1092], ["O", "1a", 0.8117, 0.8359, 0.6034], ["O", "1a", 0.8427, 0.3192, 0.6094], ["O", "1a", 0.9661, 0.514, 0.3591]], "relaxed_in": "r²SCAN+U (U = 1.7 eV on Mn and 2.5 eV on Fe)", "before_relaxation": {"source": "a calculated one from the Materials Project", "space_group": "Cm", "cell": {"a": 10.415, "b": 5.999, "c": 9.801, "beta": 90.75}, "sites": [["Li", "2a", 0, 0, 0], ["Li", "2a", 0.0007, 0, 0.4995], ["Li", "2a", 0.3318, 0, 0.5821], ["Li", "2a", 0.6656, 0, 0.0839], ["Mn", "2a", 0.1696, 0, 0.2769], ["Mn", "4b", 0.0834, 0.2546, 0.7759], ["Fe", "2a", 0.8292, 0, 0.7723], ["Fe", "4b", 0.414, 0.2461, 0.2737], ["Sb", "2a", 0.3331, 0, 0.0028], ["Sb", "2a", 0.6654, 0, 0.5017], ["O", "2a", 0.0041, 0, 0.6885], ["O", "2a", 0.0047, 0, 0.1871], ["O", "2a", 0.166, 0, 0.8978], ["O", "2a", 0.3294, 0, 0.3769], ["O", "2a", 0.4825, 0, 0.1415], ["O", "2a", 0.5163, 0, 0.6352], ["O", "2a", 0.6602, 0, 0.8732], ["O", "2a", 0.8317, 0, 0.3918], ["O", "4b", 0.0809, 0.253, 0.3937], ["O", "4b", 0.2438, 0.2795, 0.6397], ["O", "4b", 0.2629, 0.2271, 0.1387], ["O", "4b", 0.4127, 0.2514, 0.8932]]}}, "notes_on_the_results": {"notes": ["The crystal's relaxation began in space group Cm with 28 atoms in the primitive cell, and didn't keep that symmetry.", "Through its 4 O, each Li shares edges with 0 to 2 Mn and 0 to 2 Fe, and corners with 1 to 5 Mn, 1 to 5 Fe and 3 Sb. Through their 6 O, Mn1 and Mn2 each share edges with 1 Li, 2 Mn, 2 Fe and 1 Sb, and corners with 4 Li and 2 Sb. Through its 6 O, Mn3 shares edges with 1 Li, 4 Fe and 1 Sb, and corners with 4 Li and 2 Sb. Through its 6 O, Fe1 shares edges with 1 Li, 4 Mn and 1 Sb, and corners with 4 Li and 2 Sb. Through their 6 O, Fe2 and Fe3 each share edges with 1 Li, 2 Mn, 2 Fe and 1 Sb, and corners with 4 Li and 2 Sb. Through its 6 O, Sb1 shares edges with 2 Mn and 1 Fe, and corners with 6 Li, 2 Mn and 4 Fe. Through its 6 O, Sb2 shares edges with 1 Mn and 2 Fe, and corners with 6 Li, 4 Mn and 2 Fe.", "The formation energy is relative to bcc Li, Mn's fitted energy, Fe's fitted energy, rhombohedral Sb and O₂'s fitted energy.", "Another structure of this formula, one from the Materials Project in space group Cm, lies 3 meV per atom above the crystal, which counts as a tie, and has nearly the same volume.", "Occupations of the d shells' natural orbitals, out of 1 for each spin, with U = 2.5 eV on Fe and 1.7 eV on Mn: Mn3, majority 1.00, 0.99 × 2, 0.98, 0.46 and minority 0.25, 0.15, 0.09, 0.08, 0.05; Mn2, majority 1.00, 0.99 × 2, 0.98, 0.46 and minority 0.25, 0.15, 0.08, 0.07, 0.06; Mn1, majority 1.00, 0.99 × 2, 0.98, 0.47 and minority 0.25, 0.15, 0.08, 0.07, 0.05; Fe1, majority 1.00 × 3, 0.99 × 2 and minority 0.27, 0.26, 0.10, 0.08 × 2. Other sites are left out.", "The electrons with a U may settle in several states, and this is the lowest that a search found in this cell.", "The band gap is indirect, from Γ to the zone-boundary point k = (0.5, 0.5, 0.5). Both edges of the gap belong to the minority spin. The least direct gap within one spin lies at Γ. Here k is in the reciprocal axes of the conventional cell."]}, "run_times": {"relaxation_and_ground_state": ["The learned potential PET-OMat, first guess at the structure, which DFT may not use (28 atoms): 14 s on 4 vCPUs (Intel Xeon).", "r²SCAN+U single point, 85 runs (spin-polarised): from 20 s (28 atoms, 24 k-points, light settings) to 7.8 min (28 atoms, 168 k-points) on 4 vCPUs, summing to 97 min.", "r²SCAN+U single point, 30 runs (spin-polarised): from 8 s (28 atoms, 24 k-points, light settings) to 93 s (28 atoms, 168 k-points) on 16 vCPUs, summing to 10 min.", "r²SCAN+U single point, 5 runs (spin-polarised): from 4 s (56 atoms, 16 k-points, light settings) to 8 s (56 atoms, 84 k-points) on one H100 GPU, summing to 27 s.", "r²SCAN+U search for the lowest filling of the orbitals, 3 runs (28 atoms, spin-polarised, light settings): from 28 s to 2.8 min (both of those: 12 k-points) on 4 vCPUs (Intel Xeon), summing to 5.5 min.", "r²SCAN+U search for the lowest filling of the orbitals (28 atoms, 15 k-points, spin-polarised, light settings): 7.0 min on 16 vCPUs (Intel Xeon).", "r²SCAN+U relaxation, 7 runs (spin-polarised): from 29 s (28 atoms, 32 k-points, 5 steps) to 66 s (56 atoms, 16 k-points, 5 steps) on 16 vCPUs, summing to 5.6 min.", "r²SCAN+U relaxation, 2 runs (28 atoms, 32 k-points, spin-polarised): 2.4 min (5 steps) and 2.9 min (6 steps) on 4 vCPUs (Intel Xeon).", "r²SCAN+U relaxation (28 atoms, 32 k-points, spin-polarised, 5 steps): 6 s on one H100 GPU.", "r²SCAN+U single point (28 atoms, 36 k-points, spin-polarised): 7.8 min on 4 vCPUs (Intel Xeon Platinum 8488C).", "r²SCAN+U single point with band energies, 2 runs (28 atoms, 168 k-points, spin-polarised): 6 s (bands at 29 k-points) and 7 s (bands at 146 k-points) on one H100 GPU.", "r²SCAN+U single point with band energies (28 atoms, 24 k-points, bands at 15 k-points, spin-polarised): 60 s on 4 vCPUs (Intel Xeon 6975P-C).", "r²SCAN+U+SOC single point with band energies (28 atoms, 24 k-points, bands at 15 k-points): 91 s on 16 vCPUs (Intel Xeon Platinum 8375C).", "Together these used 14 vCPU-hours and 46 s of an H100."]}}